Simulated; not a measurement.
{"formula": "Nd2Co(SO4)2(TeO3)2", "space_group": "P-1", "property": "magnetic ground state among collinear orders", "method": {"name": "r²SCAN+U (U = 2.3 eV on Co)", "program": "our DFT code", "known_error": "On oxides and halides with a U in our tests, it told rightly whether a magnet has a net moment or is an antiferromagnet in 158 of 184, missed measured ordered moments by 0.3 μB on average, and gave an order to 10 of 11 that really have none. Its competing phases and elements may have used one too. Put on one zero, their energies agreed within 0.13 meV per atom in nine of ten, but about one magnetic run in fifty ended in another state."}, "notes": ["The moments are spins alone, and a site's is that within a sphere whose radius is about 0.4 of its atom's shortest bond.", "A label such as O4 counts that element's sites, in the structure's order.", "The values with spin–orbit coupling rest on a further run, with no atom moved and the spins started along c. All the others leave it out. That run, and the one without it on the same k-points, are VASP's in r²SCAN+U, since our DFT code can't add it with our PAW files that hold 4f electrons in the core. VASP's hold them there too.", "Nd is calculated as trivalent, with its 4f electrons held in the core, so their moment and levels are left out. Its PAW file is pslibrary's, regenerated with an added f projector that was set by agreement with VASP.", "VASP's runs for spin–orbit coupling didn't start from the ground state's filling of the orbitals, and with a U they may have ended in others.", "In our tests on oxides, the gap in r²SCAN with a U missed measured ones by 0.5 eV on average, and was about as often too wide as too narrow.", "The ground state's values with spin–orbit coupling are our DFT code's without it, plus the changes that VASP finds in r²SCAN+U, since our DFT code can't add it with our PAW files that hold 4f electrons in the core."], "caution": "Some of these results are doubtful; see the notes after them.", "structure": {"cell": {"a": 5.381, "b": 7.978, "c": 8.253, "alpha": 64.88, "beta": 72.52, "gamma": 86.88}, "sites": [["Nd", "2i", 0.092, 0.2499, 0.518], ["Co", "1a", 0, 0, 0], ["Te", "2i", 0.4777, 0.7347, 0.1542], ["S", "2i", 0.2162, 0.7519, 0.7537], ["O", "2i", 0.0662, 0.5959, 0.7656], ["O", "2i", 0.1183, 0.7806, 0.9257], ["O", "2i", 0.179, 0.919, 0.5883], ["O", "2i", 0.2519, 0.9241, 0.1616], ["O", "2i", 0.2554, 0.5694, 0.3897], ["O", "2i", 0.2824, 0.1891, 0.7606], ["O", "2i", 0.4958, 0.7206, 0.7201]], "relaxed_in": "r²SCAN+U (U = 2.3 eV on Co)", "starting_structure": "a calculated one from the Materials Project"}, "values": {"magnetic_order_without_4f_moments": "ferromagnetic", "kind_of_order_is_decided_in_this_method": false, "net_moment_without_4f_moments_μB_per_formula_unit": 3.0, "magnetisation_without_4f_moments_T": 0.11, "site_moments_without_4f_moments_μB": {"Co": 2.62, "O4": 0.03, "O6": 0.04}, "with_spin_orbit": {"sizes_of_spin_moments_without_4f_moments_μB": {"Co": 2.64}, "net_spin_moment_without_4f_moments_μB_per_formula_unit": 3.0}, "without_it_on_the_same_k_points": {"sizes_of_spin_moments_without_4f_moments_μB": {"Co": 2.64}, "net_spin_moment_without_4f_moments_μB_per_formula_unit": 3.0}, "list_of_orders": [{"order": "spins opposed in all of the Co–Co pairs at 5.38 Å, none at 7.98 Å and none at 8.25 Å", "energy_meV_per_magnetic_atom": -0.8}, {"order": "spins opposed in all of the Co–Co pairs at 5.38 Å, all at 7.98 Å and none at 8.25 Å", "energy_meV_per_magnetic_atom": -0.8}, {"order": "spins opposed in all of the Co–Co pairs at 5.38 Å, none at 7.98 Å and all at 8.25 Å", "energy_meV_per_magnetic_atom": -0.8}, {"order": "spins opposed in all of the Co–Co pairs at 5.38 Å, all at 7.98 Å and all at 8.25 Å", "energy_meV_per_magnetic_atom": -0.8}, {"order": "parallel spins", "energy_meV_per_magnetic_atom": 0}]}, "ground_state": {"method": "r²SCAN+U", "program": "our DFT code", "energy_above_hull_meV_per_atom": 0}, "notes_on_the_results": {"notes": ["By their coarse meshes of k-points, the list's energies can be several meV off.", "The magnetic order is undecided, since the lowest states are too close to rank with confidence. One of them has opposed spins and no net moment, and the values are for another.", "No state is clearly lower than this one, of those found from nine collinear starts. The list's distances and energies, per Co, are from rougher runs with fewer k-points, on the structure relaxed from parallel spins. With the full k-points, and relaxed only where that promised a gain, the best other state lies 0.8 meV per Co lower. That is so slight that parallel spins are shown by convention. The gap depends on the order: in r²SCAN+U and on the same k-points, another state, with opposed spins and no net moment, has a gap that is 0.10 eV wider. The list leaves out further states, from 0.0 up.", "The electrons with a U may settle in several states, and this is the lowest that a search found in this cell."]}}